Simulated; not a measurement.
{"formula": "Pt3Zn8", "space_group": "C2/m", "property": "relaxed structure and formation energy", "method": {"name": "r²SCAN", "program": "our DFT code", "known_error": "On alloys and other crystals with few anions or none in our tests, it missed measured formation enthalpies by 0.05 eV per atom and volumes by 1.5% on average. Its competing phases and elements may have used any of our builds. Put on one zero, their energies agreed within 0.13 meV per atom in nine of ten, but about one magnetic run in fifty ended in another state."}, "notes": ["A learned potential took the relaxation's first steps, and DFT finished it. No distortion of lower symmetry was looked for, except any that an order of spins or orbitals brings, so the crystal may be unstable against one.", "The values with spin–orbit coupling rest on a further run, with no atom moved. All the others leave it out. In our tests on six compounds, our DFT code and VASP differed by 0.01 eV per atom on average in the coupling's effect on the formation energy.", "The hull is built from a list of measured and predicted phases of these elements, in the same method. Most of those were relaxed by a learned potential and then loosely by DFT, which in a few left the potential's cell as it was.", "In our tests the cohesive energies of 22 transition metals missed by 0.4 eV per atom on average, and a compound carries its elements' errors in proportion.", "The states at the Fermi level are averaged over about 0.1 eV.", "A label such as Pt1 counts that element's sites, in the structure's order.", "The formation energy is relative to fcc Pt and hcp Zn.", "Our list of phases has no other structure of this formula, so none was compared."], "structure": {"cell": {"a": 8.779, "b": 3.748, "c": 9.576, "beta": 102.42}, "sites": [["Pt", "2a", 0, 0, 0], ["Pt", "4i", 0.1045, 0, 0.6448], ["Zn", "4i", 0.1762, 0, 0.2736], ["Zn", "4i", 0.2738, 0, 0.9101], ["Zn", "4i", 0.3708, 0, 0.545], ["Zn", "4i", 0.4535, 0, 0.1801]], "relaxed_in": "r²SCAN", "before_relaxation": {"source": "a calculated one from the Alexandria database", "space_group": "C2/m", "cell": {"a": 8.919, "b": 3.759, "c": 9.75, "beta": 102.17}, "sites": [["Pt", "2a", 0, 0, 0], ["Pt", "4i", 0.1052, 0, 0.6453], ["Zn", "4i", 0.1756, 0, 0.2739], ["Zn", "4i", 0.274, 0, 0.9097], ["Zn", "4i", 0.3706, 0, 0.5446], ["Zn", "4i", 0.454, 0, 0.1804]]}}, "values": {"formation_energy_eV_per_atom": -0.457, "energy_above_hull_meV_per_atom": 3, "cohesive_energy_eV_per_atom": 3.08, "band_gap_eV": 0.0, "states_at_fermi_level_per_eV_per_atom": 0.22, "unenhanced_sommerfeld_coefficient_mJ_per_K2_per_mol_of_atoms": 0.53, "density_g_per_cm3": 11.96, "volume_Å3_per_atom": 13.99, "magnetic_order": "none", "formation_energy_with_spin_orbit_eV_per_atom": -0.44, "band_gap_with_spin_orbit_eV": 0.0, "states_at_fermi_level_with_spin_orbit_per_eV_per_atom": 0.22, "dimensions_of_bonding": 3, "is_polar": false, "nearest_neighbours_Å": {"Zn–Zn": 2.59, "Pt–Zn": 2.64}, "neighbours": {"Pt1": "12 Zn at 2.64 to 2.74 Å [cuboctahedron]", "Pt2": "11 Zn at 2.64 to 2.79 Å and 1 Pt at 2.98 Å [cuboctahedron]", "Zn1": "8 Zn at 2.65 to 2.79 Å and 4 Pt (2 at 2.68 and 2 at 2.74 Å) [cuboctahedron]", "Zn2": "8 Zn at 2.64 to 2.74 Å and 4 Pt (1 at 2.65, 1 at 2.72 and 2 at 2.73 Å) [cuboctahedron]", "Zn3": "7 Zn at 2.59 to 2.82 Å and 5 Pt (2 at 2.65, 1 at 2.71 and 2 at 2.79 Å) [cuboctahedron]", "Zn4": "4 Pt at 2.64 Å and 8 Zn at 2.71 to 2.77 Å [cuboctahedron]"}, "lowest_mixture_of_other_formulas": [{"formula": "PtZn3", "space_group": "I4/mmm", "share_of_atoms": 0.727, "formation_energy_eV_per_atom": -0.441, "structure_is_from": "the Materials Project"}, {"formula": "PtZn2", "space_group": "Cmcm", "share_of_atoms": 0.273, "formation_energy_eV_per_atom": -0.512, "structure_is_from": "Alexandria"}], "energy_above_that_mixture_meV_per_atom": 3}, "notes_on_the_results": {"notes": ["The relaxed crystal is itself among the listed phases, one from Alexandria.", "No lower state came from starting with parallel spins."]}, "run_times": {"relaxation_and_ground_state": ["The learned potential PET-MAD, first guess at the structure, which DFT may not use (11 atoms): 15 s on 4 vCPUs (Intel Xeon).", "Our DFT code, r²SCAN single point, 2 runs (11 atoms): 12 s (200 k-points, light settings) and 15 s (72 k-points, spin-polarised) on 4 vCPUs (AMD EPYC).", "Our DFT code, r²SCAN single point, 3 runs (11 atoms): from 7 s (200 k-points, spin-polarised, light settings) to 13 s (588 k-points) on 16 vCPUs (AMD EPYC), summing to 30 s.", "Our DFT code, r²SCAN relaxation, 2 runs (11 atoms, 5 steps): 10 s (288 k-points) and 16 s (588 k-points) on 16 vCPUs (AMD EPYC).", "Our DFT code, r²SCAN single point with band energies (11 atoms, 300 k-points, bands at 390 k-points): 24 s on 16 vCPUs (AMD EPYC).", "Our DFT code, r²SCAN single point with density of states (11 atoms, 144 k-points, 1,152-point k-mesh for the density of states): 13 s on 16 vCPUs (AMD EPYC).", "Our DFT code, r²SCAN+SOC single point with density of states (11 atoms, 144 k-points, 1,152-point k-mesh for the density of states): 46 s on 16 vCPUs (AMD EPYC).", "Together these used 40 vCPU-minutes."]}}